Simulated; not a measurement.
{"formula": "Pd3AuSb8", "space_group": "R-3", "property": "optical response and colour of a metal", "method": {"name": "r²SCAN", "program": "dft", "known_error": "In our tests on 21 metals, its reflectance near 633 nm missed the measured one by 4 percentage points in the median, but by 19 to 28 in copper, TiN and AuAl₂, and in an earlier test by 38 in VN."}, "notes": ["The spectrum is that of independent particles, without local fields or spin–orbit coupling. The free electrons' damping isn't calculated, but taken as 0.1 eV. The transitions between bands are smeared by 0.1 eV, and their lifetimes, which would smooth peaks and dips, are left out.", "A reflectance is a flat surface's at normal incidence, and the colour is that of its mirror reflection in daylight. They and ε are means over polarisations. The film is free-standing and has that mean ε, and the sunlight is AM1.5G. The sphere is far smaller than the wavelength, and a value for a range is a mean over photon energy.", "The lowest plasmon is taken as the first energy at which ε₁ rises through zero with an ε₂ under 2, or under 5 if that zero is sharp. The strongest peak of energy loss can lie far higher. Over 8 eV ε₁ often grazes zero, so the plasmon can be many eV wide, and another zero could have counted. Its energy hasn't been tested against measurement."], "structure": {"cell": {"a": 9.287, "c": 11.389}, "sites": [["Pd", "9d", 0.5, 0, 0.5], ["Au", "3b", 0, 0, 0.5], ["Sb", "6c", 0, 0, 0.1255], ["Sb", "18f", 0.0012, 0.2565, 0.6277]], "relaxed_in": "r²SCAN", "starting_structure": "a calculated one from the Materials Project"}, "values": {"unscreened_plasma_energy_of_free_electrons_eV": 3.23, "least_unscreened_plasma_energy_over_polarisations_eV": 3.17, "polarisation_of_plasmon_and_onset": "none, as they are those of the mean ε", "lowest_plasmon_eV": 15.84, "interband_onset_eV": null, "reflectance_percent": {"450 nm": 64, "550 nm": 63, "633 nm": 63, "650 nm": 62}, "permittivity_at_633_nm": {"ε1": 0.58, "ε2": 37}, "interband_ε2": {"0.5 eV": 42, "0.75 eV": 25, "1 eV": 30, "1.25 eV": 49, "1.5 eV": 41, "2 eV": 36, "3 eV": 19, "5 eV": 6.0}, "colour_CIELAB": {"L*": 83, "a*": 0, "b*": -2, "C*": 2}, "sunlight_absorbed_by_an_opaque_piece_percent": 38, "daylight_through_a_10_nm_film_percent": 12, "width_of_hyperbolic_range_eV": 0.0, "absorption_of_a_small_sphere_in_water_um2_per_um3": {"400 to 700 nm": 9.3, "700 to 1350 nm": 2.8}, "mean_interband_ε2_from_800_to_2500_nm": 37}, "ground_state": {"method": "r²SCAN", "program": "dft", "energy_above_hull_meV_per_atom": 0, "magnetic_order": "none"}, "notes_on_the_results": {"notes": ["The free electrons' plasma energy is 3.23 eV (3.2 across c and 3.3 along c). The mean ε₁ first rises through zero at 0.60 eV, but with an ε₂ of 39 that is too damped to count as a plasmon. The lowest zero that is sharp, or has little loss, is the plasmon at 15.84 eV.", "Up to 8 eV, the mean ε₂ of the transitions between bands has a local peak of 49 at 1.3 eV. It is already over 1 at 0.3 eV, the lowest energy that is looked at, so no onset is given. A clear window, in which it stays under 1 just above the plasmon, is looked for only where the plasmon lies under 5 eV.", "The absorption of a small sphere of it in water has no strong, clear peak between 0.5 and 5 eV, but rises to 88 μm² per μm³ by 5 eV. The sphere's plasmon needs ε₁ near −3.5 and a small ε₂.", "From 0.59 eV to 0.64 eV, ε₁ is negative for one polarisation and positive for another. But to count as hyperbolic it has to be larger in size than ε₂ in both, and no such range is 0.05 eV wide. Within that stretch it comes nearest at 0.61 eV, where ε is 2.1 + 37i across c and −2.4 + 40i along c."]}, "run_times": {"this_property": ["r²SCAN single point with independent-particle optics (12 atoms, 250 k-points, 195 bands, k·p interpolation between the k-points): 35 s on 16 vCPUs (AMD EPYC)."]}}